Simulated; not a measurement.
{"formula": "Ti2Ni3Si", "space_group": "P6_3/mmc", "property": "magnetic ordering temperature, exchange couplings and magnons", "method": {"name": "r²SCAN linear response, with a classical Monte Carlo", "program": "The DFT code and UppASD 6.0.2"}, "notes": ["The spins are turned slightly, with all the electrons free to relax, and the energy is mapped on E = −Σ J e·e over pairs of unit vectors, so a positive J favours parallel spins.", "The Curie–Weiss temperature is much rougher than an ordering temperature, and can have the wrong sign where couplings compete.", "A coupling's neighbours are the number of such pairs that an atom of its first site has, on average.", "The remaining notes are on the crystal's structure and ground state.", "r²SCAN can give a metal moments that are too large, or that the real one lacks, and can choose the wrong order."], "caution": "Some of these results are doubtful; see the notes after them.", "values": {"curie_temperature_K": 149, "mean_field_temperature_K": 303, "curie_weiss_temperature_K": 303, "model_keeps_the_order": true, "magnon_bandwidth_meV": 462, "mean_spins_with_what_they_induce_μB": {"Ti": 0.84}, "chief_couplings": [{"pair": "Ti–Ti", "distance_Å": 2.8, "neighbours": 1, "J_meV": 45.3}, {"pair": "Ti–Ti", "distance_Å": 2.92, "neighbours": 3, "J_meV": 13.3}, {"pair": "Ti–Ti", "distance_Å": 4.65, "neighbours": 7, "J_meV": -2.1}, {"pair": "Ti–Ti", "distance_Å": 4.79, "neighbours": 6, "J_meV": -2.1}, {"pair": "Ti–Ti", "distance_Å": 5.55, "neighbours": 6, "J_meV": 2.2}, {"pair": "Ti–Ti", "distance_Å": 5.61, "neighbours": 3, "J_meV": -1.7}]}, "structure": {"cell": {"a": 4.794, "c": 7.462}, "sites": [["Ti", "4f", "1/3", "2/3", 0.0622], ["Ni", "6h", 0.8305, 0.661, 0.25], ["Si", "2a", 0, 0, 0]], "relaxed_in": "r²SCAN", "starting_structure": "a calculated one from the Materials Project"}, "ground_state": {"method": "r²SCAN", "program": "dft", "energy_above_hull_meV_per_atom": 19, "magnetic_order": "ferromagnetic"}, "notes_on_the_results": {"notes": ["In this calculation it is a metal. The moment on Ni (0.12 μB) counts as induced, and not as a spin. Induced moments are by Hirshfeld's partitioning.", "All of one atom's couplings add up to: Ti +78.4 meV. The model fades them out between 12 and 24 Å, and each sum is of the faded ones, though the chief couplings are given whole.", "In the model this order is stable against every small turn, so no spiral, canting or other order lies lower.", "Moments this small change their size as they turn, which the model leaves out, so the temperatures may be wrong by a factor of two or more. Couplings that oppose this order cancel 37% of those that favour it. The Monte Carlo's figure is sensitive to errors in that share.", "The magnons are from linear spin-wave theory without anisotropy, and the stiffness D of ħω = Dq² is 188 meV Å², the geometric mean of three principal values that run from 110 to 530. That is an exchange stiffness A of 1.7 pJ/m. But the long waves depend too much on distant couplings for that to be given as a value. The higher magnons would be broadened by the electrons' spin flips. The model holds these small moments at a fixed size, so its magnons may be far off.", "The response is on a k-mesh of 847 points, with a smearing of 0.1 eV.", "A metal's distant couplings converge slowly. In our test on 142 metals of up to 16 atoms, by the force theorem, a k-mesh 1.5 times as fine, with the couplings faded out by 36 Å, changed the mean-field temperature by a median 1%. It changed those stiffnesses and magnon speeds that we would give as values by a median 3%, and one in ten by over 14%, and it reversed the order's stability against small turns in 9 of the metals."]}, "run_times": {"this_property": ["r²SCAN single point (12 atoms, 144 k-points, spin-polarised, light settings): 12 s on 4 vCPUs (AMD EPYC).", "r²SCAN single point with exchange couplings (12 atoms, 847 k-points, spin-polarised): 8.8 min on 8 vCPUs (Intel Xeon).", "UppASD, classical Heisenberg Monte Carlo temperature scan with the model's ground state and spin waves (4 spins and 3,090 couplings per cell, supercells of some thousands of spins): 5.6 min on 4 vCPUs (AMD EPYC).", "Together these used 93 vCPU-minutes."]}}